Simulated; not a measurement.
{"formula": "BaInSb", "space_group": "P3m1", "property": "effective masses", "method": {"name": "r²SCAN+rVV10 without spin–orbit coupling or phonons, as the bare bands' conductivity masses, averaged over each edge's carriers at 300 K", "program": "The DFT code and BoltzTraP2 26.3.1", "known_error": "In our tests against HSE06 with spin–orbit coupling, r²SCAN's mean masses were 8% off for the electrons of 12 semiconductors and 13% off for the holes of nine, which were mostly too light."}, "notes": ["A carrier's mass is the harmonic mean over directions.", "The distance to the next band is the least at one k-point, among the states within 0.1 eV of the edge.", "Spin–orbit coupling on its heavy atoms can change the masses markedly.", "Coordinates of k are in the reciprocal axes of the conventional cell.", "The remaining notes are on the crystal's structure and ground state.", "Without spin–orbit coupling, a narrow gap in r²SCAN+rVV10 of a compound of Sb, Te, Hg or Tl can be too wide as well as too narrow."], "structure": {"cell": {"a": 4.765, "c": 5.455}, "sites": [["Ba", "1a", 0, 0, 0], ["In", "1b", "1/3", "2/3", 0.386], ["Sb", "1c", "2/3", "1/3", 0.6018]], "relaxed_in": "r²SCAN+rVV10", "starting_structure": "a calculated one from the Alexandria database"}, "values": {"electron_mass_mₑ": 0.36, "electron_masses_by_direction_mₑ": {"in the ab plane": 0.27, "along c": 0.95}, "electron_density_of_states_mass_mₑ": 1.7, "effective_density_of_conduction_states_at_300_K_per_cm3": 5.4e+19, "conduction_bottom_at": "near k = (0.47, 0, 0.13)", "distance_to_the_next_conduction_band_eV": 0.71, "hole_mass_mₑ": 0.27, "hole_masses_by_direction_mₑ": {"in the ab plane": 0.22, "along c": 0.47}, "hole_density_of_states_mass_mₑ": 1.3, "effective_density_of_valence_states_at_300_K_per_cm3": 3.7e+19, "valence_top_at": "near k = (0.1, 0, 0.38)", "distance_to_the_next_valence_band_eV": 1.16}, "ground_state": {"method": "r²SCAN+rVV10", "program": "dft", "energy_above_hull_meV_per_atom": 65, "magnetic_order": "none"}, "notes_on_the_results": {"notes": ["The remaining notes are on the crystal's structure and ground state.", "Another structure of this formula, one from Alexandria in space group Pnma, lies 65 meV per atom below the crystal."]}, "run_times": {"this_property": ["r²SCAN+rVV10 single point with band energies, 7 runs (3 atoms, 288 k-points): from 11 s (bands at 2 k-points) to 33 s (bands at 269 k-points) on 4 vCPUs (Intel Xeon), summing to 2.6 min.", "BoltzTraP2, band interpolation and Boltzmann transport (3 atoms, 3 bands, 789 irreducible k-points): 29 s on 4 vCPUs (AMD EPYC).", "Together these used 12 vCPU-minutes."]}}